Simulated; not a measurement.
{"compound": "CdCl2", "formula": "CdCl2", "g_per_mol": 183.3, "ligands_with_charges_guessed_from_their_bond_lengths": {"Cl": "[Cl-]"}, "crystal": "The start is a measured structure (Wyckoff, 1963, Crystal Structures 1 239; COD 9009125). As it's used here, it's in R-3m and is made of endless layers, with 1 CdCl2 in a primitive cell.", "method": "Plane-wave PAW DFT in VASP 6.6.1, at 520 eV, without spin–orbit coupling. rev-vdW-DF2 relaxed the crystal, with its cell and in its starting symmetry unless a mode at Γ proved clearly unstable, and the free molecule. r²SCAN-D4, r²SCAN+rVV10 and, in all but the dearest crystals, PBE0-D4 are single points on those structures. The compound is taken to stay this crystal and to evaporate whole: melting, other crystal forms, the loss of a ligand and decomposition weren't calculated, so a value doesn't show that it can be sublimed. Each molecule is in a cube that keeps it over 9 Å from its images, with a dipole correction. The crystal's k-mesh is 4×4×4 for its energies, in a primitive cell of 3.9×3.9×6.3 Å. PBE0's exact exchange is cut off at 7 Å in both phases. No other size of molecule was tried in the vapour. Every method shares rev-vdW-DF2's harmonic vibrations. The crystal has no thermal expansion or disorder, which overstates the entropy of sublimation and the pressure. The gas is ideal, with one conformer and any mirror image. Above its melting point the real pressure is the liquid's, which is lower. The vibrations come from finite differences, of 0.015 Å in the gas and 0.015 Å in the crystal, in a cell of 48 atoms at one k-point, with Phonopy and no dipole–dipole correction. Imaginary modes count as real, and none as under 8 cm⁻¹.", "known_errors": ["In a check against measurements, rev-vdW-DF2 met our marks for enthalpies and temperatures, but missed our mark for changes between like compounds. They're mostly halides, carbonyls, cyclopentadienyls and β-diketonates, with no amide or alkoxide. Some vibrations, single points and gases' shapes were redone after its first scores.", "On 69 measured crystals the enthalpy's mean error was 13% in rev-vdW-DF2, 13% in r²SCAN-D4, 19% in r²SCAN+rVV10 and 11% in PBE0-D4, with biases of +8%, +3%, +17% and +3%. Part of that is the measurements', as two of one compound differ by 13% on average, in the 39 that have several. In rev-vdW-DF2 the change between 92 like pairs was off by 14 kJ/mol (81% of its mean size), with the right sign in 40 of the 53 changes of 10 kJ/mol or more.", "On 29, the kelvins at which a measured pressure is reached were off by 8%, 12%, 8% and 12%, in that order of methods, and the pressures by a mean 1.0, 1.6, 1.0 and 1.7 powers of ten. For the 16 metal-organics, hypothetical packings included, log10 of the calculated pressure over the measured one averaged +1.2, +1.9, +0.1 and +2.4, and 9 M(acac)3's entropies of sublimation were 12 to 20% too high, which r²SCAN+rVV10's high enthalpies offset.", "Hypothetical packings were off by 24% in 25 enthalpies and 15% in 6 temperatures, in rev-vdW-DF2. The worst temperature, ZrBr4's, was off by -44%.", "A second DFT program, our DFT code, repeated 44 early crystals' static energies on the same structures. It differed by a mean 1.5% in r²SCAN+rVV10, but was always lower in rev-vdW-DF2: by 4 to 7% for compounds with carbon, and by up to 18% for halides.", "In small crystals, 680 eV (six tested) or finer grids (five) moved the static energies by 0.6% at most. Another 3 Å on the least vacuum and the mesh's least repeat (eleven) moved them by up to 0.3%, or 2% in SbI3. A larger cell for the vibrations moved six crystals' entropies by up to 1.6%, and their lowest optical modes by up to 7%, but in 39 whose first cell had forces of over 0.04 eV/Å it moved the entropy by up to 6%, and in 17 of those a low mode by 10 to 58%. ", "For a random 30 early molecules of over 35 atoms, a longer search of the gas's shapes, from another seed, gained at most 0.6 kJ/mol (0.3% of the static energy). "], "spin": {"net_unpaired_electrons": "0", "about": "No other spin of the crystal's own molecule was calculated."}, "sublimation": [{"change": "CdCl2, crystal → CdCl2, gas", "static_energy_kJ_per_mol": {"rev-vdW-DF2": 161.9, "r²SCAN-D4": 184.5, "r²SCAN+rVV10": 195.3, "PBE0-D4": 177.8, "range": "33.4 kJ/mol, 19% of their mean size"}, "enthalpy_at_298_K_kJ_per_mol": {"rev-vdW-DF2": 158.5, "r²SCAN-D4": 181.1, "r²SCAN+rVV10": 191.8, "PBE0-D4": 174.3, "range": "33.3 kJ/mol, 19% of their mean size"}, "entropy_at_298_K_and_1_bar_J_per_mol_K": 169, "zero_point_change_kJ_per_mol": -2.2}, {"change": "2 CdCl2, crystal → Cd2Cl4 (the dimer), gas", "static_energy_kJ_per_mol": {"rev-vdW-DF2": 245.7, "r²SCAN-D4": 272.4, "r²SCAN+rVV10": 290.3, "PBE0-D4": 264.7, "range": "44.6 kJ/mol, 17% of their mean size"}, "enthalpy_at_298_K_kJ_per_mol": {"rev-vdW-DF2": 241.0, "r²SCAN-D4": 267.6, "r²SCAN+rVV10": 285.5, "PBE0-D4": 260.0, "range": "44.5 kJ/mol, 17% of their mean size"}, "entropy_at_298_K_and_1_bar_J_per_mol_K": 232, "zero_point_change_kJ_per_mol": -3.4}], "vapour_pressure_over_the_crystal": {"°C": [25, 400, 450, 500], "log10_Pa": {"r²SCAN-D4": [-17.9, -0.4, 0.5, 1.4], "r²SCAN+rVV10": [-19.8, -1.2, -0.2, 0.6], "PBE0-D4": [-16.7, 0.1, 1.0, 1.8]}, "K_at_which_it_is_133_Pa_(1_Torr)": {"rev-vdW-DF2": 720, "r²SCAN-D4": 827, "r²SCAN+rVV10": 878, "PBE0-D4": 795, "range": "158 K, 20% of their mean size"}, "share_of_the_molecules_there": {"CdCl2": {"rev-vdW-DF2": 1.0, "r²SCAN-D4": 0.99, "r²SCAN+rVV10": 1.0, "PBE0-D4": 1.0}, "Cd2Cl4 (the dimer)": {"rev-vdW-DF2": 0.0018, "r²SCAN-D4": 0.0056, "r²SCAN+rVV10": 0.0043, "PBE0-D4": 0.0039}}}, "parts_of_the_first_static_energy_kJ_per_mol": {"the_D4_term_of_r²SCAN-D4": 25.0, "the_D4_term_of_PBE0-D4": 59.5}, "in_rev-vdW-DF2": {"crystal": {"density_g_per_cm3": 4.026, "lowest_optical_modes_at_Γ_cm-1": "124 124 148 148 200 222", "space_group": "R-3m", "hall_symbol": "-R 3 2\"", "cell_Å_and_degrees": [3.866, 3.866, 17.527, 90.0, 90.0, 120.0], "fractional_sites": "Cd 0.0000 0.0000 0.0000; Cl 0.0000 0.0000 0.2508"}, "gas": {"CdCl2": {"search": "The learned potential OrbMol-v2 relaxed 16 shaken starts, with its groups turned and its ligands swung about the metal. DFT relaxed the shape that it has in the crystal's start, and the potential's lowest. They ended within 0.3 kJ/mol.", "net_unpaired_electrons": 0, "ligand_atoms_at_bonding_distance": "Cd has 2 Cl", "dipole_D": 0.0, "symmetry_within_0.3_Å": {"symmetry_number": 2}, "lowest_modes_cm-1": "84 84 319 410", "structure_Å": "Cd 0.000 0.000 0.000; Cl 1.330 1.364 -1.250; Cl -1.330 -1.364 1.250"}, "Cd2Cl4 (the dimer)": {"search": "The learned potential OrbMol-v2 relaxed 24 shaken starts, with its groups turned and its ligands swung about the metal. DFT relaxed the shape that it has in the crystal's start, and the potential's lowest. They ended within 0.3 kJ/mol.", "net_unpaired_electrons": 0, "ligand_atoms_at_bonding_distance": "Cd has 3 Cl (×2)", "dipole_D": 0.0, "symmetry_within_0.3_Å": {"symmetry_number": 4}, "lowest_modes_cm-1": "21 27 45 61 85 90 195 231 236 259 353 361", "structure_Å": "Cd 0.890 -1.258 -0.890; Cd -0.890 1.258 0.890; Cl 2.043 -2.888 -2.044; Cl -2.043 2.888 2.044; Cl 0.162 -0.937 1.486; Cl -0.162 0.937 -1.486"}}}, "run_times": ["rev-vdW-DF2 relaxation of a crystal and its cell in VASP (3 atoms): 40 s on 16 vCPUs (AMD EPYC).", "rev-vdW-DF2 force constants of a crystal by finite differences in VASP (48 atoms): 132 s on 16 vCPUs (AMD EPYC).", "phonons and free energies from the force constants, in Phonopy (3 atoms): 2 s on 4 vCPUs (Intel Xeon).", "single points on a crystal, up to r²SCAN+rVV10, in VASP (3 atoms): 34 s on 16 vCPUs (AMD EPYC).", "single points on a crystal, up to PBE0, in VASP (3 atoms): 96 s on 16 vCPUs (Intel Xeon).", "a search of a molecule's shapes, with the learned potential OrbMol-v2, 2 runs (3 to 6 atoms): 14 to 21 s each on 8 vCPUs (AMD EPYC).", "rev-vdW-DF2 relaxation of a molecule in VASP, 4 runs (3 to 6 atoms): 88 to 382 s each on 16 vCPUs (AMD EPYC, Intel Xeon).", "rev-vdW-DF2 force constants of a molecule by finite differences in VASP, 2 runs (3 to 6 atoms): 403 to 517 s each on 16 vCPUs (AMD EPYC, Intel Xeon).", "single points on a molecule, up to r²SCAN+rVV10, in VASP, 2 runs (3 to 6 atoms): 107 to 200 s each on 16 vCPUs (AMD EPYC).", "single points on a molecule, up to PBE0, in VASP, 2 runs (3 to 6 atoms): 78 to 177 s each on 16 vCPUs (AMD EPYC)."]}